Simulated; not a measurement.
{"material": "monolayer h-BN on Ta(110)", "family": "monolayer boron nitride on conductors", "design": {"channel": "h-BN", "contact": "Ta", "face": null}, "system": "monolayer h-BN on Ta(110)", "channel": "h-BN", "contact": "Ta", "contact_structure": "bcc", "contact_face": "(110)", "method": "One unstrained sheet on a slab of the contact, relaxed in r²SCAN+rVV10 by our DFT code, with 0.1 eV of Gaussian smearing, from a structure that the learned potential PET-MAD had chosen and relaxed. The free sheet's HSE06 band edges, with spin–orbit shifts from r²SCAN in VASP, are placed by the electrostatic potential at the sheet's innermost atoms. The values are the cells' weighted mean.", "check_against_measurements": {"summary": "Against published spectra on nine clean conductors (graphite, and faces of Cu, Ni, Pt, Ir, Rh and Ru, such as those of Fernandez et al.), the hole barriers were all too low, by 0.49 eV on average. The change from one contact to another was 0.40 eV off (root mean square), against 0.93 for predicting no change, or 0.39 against 0.52 without Ni. Rh counts at the upper of its two bands, and Ru at an upper band that was read by eye from a figure of Brugger et al. (2008). With the value that they state, the change is 1.14 eV off, against 1.44. A tenth measured contact gave no result. The other properties, the metallic compounds and the layered conductors but graphite weren't compared. These figures are from single relaxations, with no second start close to the contact.", "properties": {"hole barrier": {"bar": "missed, with an error in a change of 1.14 eV if Ru counts at its source's own value, against a bar of 0.40 and 1.44 for predicting no change, though the least resolved change rests on the 0.40 eV that its upper band gives", "least_change_taken_as_resolved": "0.4 eV"}}}, "known_limit": "A grown sheet's large moiré, with its tightly and loosely bound regions, isn't represented. Free h-BN's calculated conduction edge lies at Γ and near the vacuum level, so it is probably a diffuse state outside the sheet, which a contact would move. It was shifted rigidly all the same. The barrier to the sheet's own band at K is about 0.5 eV higher.", "limits": "This is an ideal, clean and static contact to an undoped sheet, unlike a metal that is evaporated straight onto one. The free sheet's edges are moved rigidly, which leaves out the contact's screening of the gap and the mixing of their states. Barriers read from transistors can be far lower. Only pure Fe, Co and Ni have spin, and no charge density wave is looked for, though a contact's free top layer can relax into one. The sheet can shift one thin slab's work function by up to about 0.3 eV.", "definitions": "The electron barrier is the sheet's conduction edge less the Fermi level, and the hole barrier the Fermi level less its valence edge. The spacing is between the two facing planes of atoms. The work of separation parts the two without letting either relax.", "free_sheet": {"structure": "honeycomb", "lattice_A": [2.499, 2.499], "ionisation_energy_eV": 6.576, "electron_affinity_eV": 0.955}, "values": {"electron_barrier_eV": 3.117, "hole_barrier_eV": 2.503, "work_function_of_slab_underside_eV": 4.981, "vacuum_level_change_on_adding_sheet_eV": -0.803, "rigid_work_of_separation_J_per_m2": 0.333, "spacing_between_outer_planes_A": 3.785}, "cells": [{"contact_thickness": "4 planes", "contact_strains": [0.0165, -0.0184], "area_A2": 91.97, "weight": 0.5, "values": {"electron_barrier_eV": 3.15, "hole_barrier_eV": 2.471, "work_function_of_slab_underside_eV": 5.004, "vacuum_level_change_on_adding_sheet_eV": -0.793, "rigid_work_of_separation_J_per_m2": 0.33, "spacing_between_outer_planes_A": 3.796}, "largest_force_eV_per_A": 0.006, "structure_from_learned_potential": {"cell_A": [[-1.25, 6.494, 0.0], [-13.747, -2.165, 0.0], [0.0, 0.0, 24.905]], "symbols": ["B", "N", "B", "N", "B", "N", "B", "N", "B", "N", "B", "N", "B", "N", "B", "N", "B", "N", "B", "N", "B", "N", "B", "N", "B", "N", "B", "N", "B", "N", "B", "N", "B", "N", "Ta", "Ta", "Ta", "Ta", "Ta", "Ta", "Ta", "Ta", "Ta", "Ta", "Ta", "Ta", "Ta", "Ta", "Ta", "Ta", "Ta", "Ta", "Ta", "Ta", "Ta", "Ta", "Ta", "Ta", "Ta", "Ta", "Ta", "Ta", "Ta", "Ta", "Ta", "Ta", "Ta", "Ta", "Ta", "Ta", "Ta", "Ta", "Ta", "Ta", "Ta", "Ta", "Ta", "Ta", "Ta", "Ta", "Ta", "Ta"], "positions_A": [[-21.059, 4.397, 17.877], [-21.059, 5.84, 17.872], [-22.309, 6.562, 17.88], [-22.308, 8.005, 17.875], [-18.559, 4.398, 17.886], [-18.558, 5.841, 17.884], [-19.809, 6.562, 17.89], [-19.81, 8.005, 17.891], [-21.059, 8.726, 17.88], [-21.058, 10.169, 17.871], [-16.061, 4.398, 17.89], [-16.06, 5.841, 17.888], [-17.309, 6.563, 17.893], [-17.309, 8.006, 17.893], [-18.56, 8.727, 17.905], [-18.559, 10.171, 17.898], [-13.56, 4.396, 17.872], [-13.56, 5.84, 17.869], [-14.81, 6.561, 17.879], [-14.81, 8.004, 17.875], [-16.06, 8.726, 17.883], [-16.06, 10.17, 17.875], [-11.061, 4.398, 17.888], [-11.06, 5.841, 17.886], [-12.31, 6.562, 17.885], [-12.311, 8.005, 17.888], [-13.56, 8.725, 17.882], [-13.56, 10.168, 17.873], [-8.562, 4.399, 17.889], [-8.561, 5.842, 17.886], [-9.811, 6.563, 17.89], [-9.811, 8.006, 17.889], [-11.061, 8.728, 17.901], [-11.061, 10.172, 17.894], [-9.16, -1.443, 13.848], [-11.765, -0.187, 13.845], [-4.58, -0.718, 13.848], [-7.186, 0.541, 13.844], [-9.79, 1.802, 13.848], [-12.39, 3.072, 13.848], [-0.001, -0.008, 13.843], [-2.6, 1.266, 13.846], [-5.204, 2.519, 13.846], [-7.806, 3.784, 13.847], [-0.622, 3.251, 13.844], [-3.229, 4.503, 13.851], [-10.102, 3.427, 11.63], [-11.456, -1.804, 11.63], [-5.52, 4.149, 11.63], [-6.873, -1.082, 11.63], [-9.477, 0.18, 11.63], [-12.081, 1.443, 11.63], [-0.937, 4.87, 11.63], [-2.291, -0.361, 11.63], [-4.895, 0.902, 11.63], [-7.498, 2.165, 11.63], [-0.312, 1.623, 11.63], [-2.916, 2.886, 11.63], [-9.789, 1.804, 9.219], [-12.393, 3.066, 9.219], [-5.207, 2.525, 9.219], [-7.811, 3.788, 9.219], [-9.165, -1.443, 9.219], [-11.768, -0.18, 9.219], [-0.625, 3.247, 9.219], [-3.228, 4.51, 9.219], [-4.582, -0.722, 9.219], [-7.186, 0.541, 9.219], [0.0, 0.0, 9.219], [-2.604, 1.263, 9.219], [-9.477, 0.18, 7.0], [-12.081, 1.443, 7.0], [-4.895, 0.902, 7.0], [-7.498, 2.165, 7.0], [-10.102, 3.427, 7.0], [-11.456, -1.804, 7.0], [-0.312, 1.623, 7.0], [-2.916, 2.886, 7.0], [-5.52, 4.149, 7.0], [-6.873, -1.082, 7.0], [-0.937, 4.87, 7.0], [-2.291, -0.361, 7.0]]}, "structure_after_dft": {"cell_A": [[-1.25, 6.494, 0.0], [-13.747, -2.165, 0.0], [0.0, 0.0, 24.905]], "symbols": ["B", "N", "B", "N", "B", "N", "B", "N", "B", "N", "B", "N", "B", "N", "B", "N", "B", "N", "B", "N", "B", "N", "B", "N", "B", "N", "B", "N", "B", "N", "B", "N", "B", "N", "Ta", "Ta", "Ta", "Ta", "Ta", "Ta", "Ta", "Ta", "Ta", "Ta", "Ta", "Ta", "Ta", "Ta", "Ta", "Ta", "Ta", "Ta", "Ta", "Ta", "Ta", "Ta", "Ta", "Ta", "Ta", "Ta", "Ta", "Ta", "Ta", "Ta", "Ta", "Ta", "Ta", "Ta", "Ta", "Ta", "Ta", "Ta", "Ta", "Ta", "Ta", "Ta", "Ta", "Ta", "Ta", "Ta", "Ta", "Ta"], "positions_A": [[-21.054, 4.4, 17.704], [-21.053, 5.844, 17.71], [-22.304, 6.565, 17.711], [-22.304, 8.009, 17.702], [-18.552, 4.4, 17.72], [-18.553, 5.843, 17.731], [-19.803, 6.564, 17.716], [-19.803, 8.007, 17.726], [-21.053, 8.728, 17.697], [-21.053, 10.172, 17.694], [-16.056, 4.401, 17.732], [-16.055, 5.844, 17.74], [-17.304, 6.566, 17.736], [-17.304, 8.009, 17.744], [-18.554, 8.729, 17.739], [-18.554, 10.172, 17.752], [-13.555, 4.4, 17.697], [-13.554, 5.844, 17.701], [-14.806, 6.564, 17.709], [-14.806, 8.008, 17.707], [-16.055, 8.731, 17.715], [-16.055, 10.175, 17.713], [-11.055, 4.399, 17.73], [-11.055, 5.842, 17.739], [-12.304, 6.565, 17.718], [-12.304, 8.008, 17.734], [-13.555, 8.728, 17.708], [-13.555, 10.17, 17.707], [-8.557, 4.402, 17.726], [-8.556, 5.845, 17.733], [-9.806, 6.565, 17.735], [-9.806, 8.008, 17.74], [-11.055, 8.73, 17.741], [-11.055, 10.173, 17.755], [-9.164, -1.441, 13.926], [-11.77, -0.184, 13.927], [-4.584, -0.721, 13.929], [-7.186, 0.542, 13.926], [-9.79, 1.802, 13.926], [-12.392, 3.071, 13.927], [-0.0, -0.004, 13.928], [-2.604, 1.263, 13.927], [-5.207, 2.525, 13.925], [-7.809, 3.786, 13.928], [-0.624, 3.25, 13.926], [-3.229, 4.509, 13.926], [-10.102, 3.427, 11.71], [-11.456, -1.804, 11.71], [-5.52, 4.149, 11.71], [-6.873, -1.082, 11.71], [-9.477, 0.18, 11.71], [-12.081, 1.443, 11.71], [-0.937, 4.87, 11.71], [-2.291, -0.361, 11.71], [-4.895, 0.902, 11.71], [-7.498, 2.165, 11.71], [-0.312, 1.623, 11.71], [-2.916, 2.886, 11.71], [-9.789, 1.804, 9.381], [-12.393, 3.066, 9.381], [-5.207, 2.525, 9.381], [-7.811, 3.788, 9.381], [-9.165, -1.443, 9.381], [-11.768, -0.18, 9.381], [-0.625, 3.247, 9.381], [-3.228, 4.51, 9.381], [-4.582, -0.722, 9.381], [-7.186, 0.541, 9.381], [0.0, 0.0, 9.381], [-2.604, 1.263, 9.381], [-9.477, 0.18, 7.16], [-12.081, 1.443, 7.16], [-4.895, 0.902, 7.16], [-7.498, 2.165, 7.16], [-10.102, 3.427, 7.16], [-11.456, -1.804, 7.16], [-0.312, 1.623, 7.16], [-2.916, 2.886, 7.16], [-5.52, 4.149, 7.16], [-6.873, -1.082, 7.16], [-0.937, 4.87, 7.16], [-2.291, -0.361, 7.16]]}}, {"contact_thickness": "5 planes", "contact_strains": [0.0165, -0.0184], "area_A2": 91.97, "weight": 0.5, "values": {"electron_barrier_eV": 3.085, "hole_barrier_eV": 2.536, "work_function_of_slab_underside_eV": 4.958, "vacuum_level_change_on_adding_sheet_eV": -0.814, "rigid_work_of_separation_J_per_m2": 0.337, "spacing_between_outer_planes_A": 3.775}, "largest_force_eV_per_A": 0.022, "structure_from_learned_potential": {"cell_A": [[-1.25, 6.494, 0.0], [-13.747, -2.165, 0.0], [0.0, 0.0, 27.242]], "symbols": ["B", "N", "B", "N", "B", "N", "B", "N", "B", "N", "B", "N", "B", "N", "B", "N", "B", "N", "B", "N", "B", "N", "B", "N", "B", "N", "B", "N", "B", "N", "B", "N", "B", "N", "Ta", "Ta", "Ta", "Ta", "Ta", "Ta", "Ta", "Ta", "Ta", "Ta", "Ta", "Ta", "Ta", "Ta", "Ta", "Ta", "Ta", "Ta", "Ta", "Ta", "Ta", "Ta", "Ta", "Ta", "Ta", "Ta", "Ta", "Ta", "Ta", "Ta", "Ta", "Ta", "Ta", "Ta", "Ta", "Ta", "Ta", "Ta", "Ta", "Ta", "Ta", "Ta", "Ta", "Ta", "Ta", "Ta", "Ta", "Ta", "Ta", "Ta", "Ta", "Ta", "Ta", "Ta", "Ta", "Ta", "Ta", "Ta", "Ta", "Ta"], "positions_A": [[-18.54, 3.148, 20.212], [-18.541, 4.592, 20.208], [-19.791, 5.313, 20.215], [-19.79, 6.756, 20.208], [-16.041, 3.15, 20.223], [-16.04, 4.593, 20.223], [-17.29, 5.314, 20.229], [-17.292, 6.757, 20.23], [-18.54, 7.477, 20.214], [-18.54, 8.921, 20.207], [-13.542, 3.149, 20.223], [-13.541, 4.592, 20.222], [-14.791, 5.314, 20.232], [-14.79, 6.757, 20.23], [-16.041, 7.479, 20.242], [-16.041, 8.923, 20.232], [-11.042, 3.148, 20.205], [-11.042, 4.592, 20.204], [-12.292, 5.312, 20.211], [-12.292, 6.755, 20.205], [-13.542, 7.477, 20.214], [-13.541, 8.921, 20.207], [-8.543, 3.15, 20.225], [-8.542, 4.593, 20.224], [-9.792, 5.314, 20.224], [-9.793, 6.757, 20.224], [-11.042, 7.477, 20.215], [-11.042, 8.92, 20.207], [-6.044, 3.15, 20.222], [-6.043, 4.594, 20.22], [-7.293, 5.314, 20.226], [-7.292, 6.757, 20.227], [-8.543, 7.48, 20.238], [-8.542, 8.924, 20.229], [-9.161, -1.451, 16.196], [-11.764, -0.178, 16.192], [-4.582, -0.724, 16.192], [-7.186, 0.539, 16.195], [-9.786, 1.808, 16.199], [-12.393, 3.058, 16.192], [0.002, 0.002, 16.195], [-2.6, 1.255, 16.196], [-5.202, 2.522, 16.196], [-7.808, 3.786, 16.197], [-0.626, 3.24, 16.198], [-3.226, 4.513, 16.197], [-10.102, 3.427, 13.984], [-11.456, -1.804, 13.984], [-5.52, 4.149, 13.984], [-6.873, -1.082, 13.984], [-9.477, 0.18, 13.984], [-12.081, 1.443, 13.984], [-0.937, 4.87, 13.984], [-2.291, -0.361, 13.984], [-4.895, 0.902, 13.984], [-7.498, 2.165, 13.984], [-0.312, 1.623, 13.984], [-2.916, 2.886, 13.984], [-9.789, 1.804, 11.6], [-12.393, 3.066, 11.6], [-5.207, 2.525, 11.6], [-7.811, 3.788, 11.6], [-9.165, -1.443, 11.6], [-11.768, -0.18, 11.6], [-0.625, 3.247, 11.6], [-3.228, 4.51, 11.6], [-4.582, -0.722, 11.6], [-7.186, 0.541, 11.6], [0.0, 0.0, 11.6], [-2.604, 1.263, 11.6], [-9.477, 0.18, 9.214], [-12.081, 1.443, 9.214], [-4.895, 0.902, 9.214], [-7.498, 2.165, 9.214], [-10.102, 3.427, 9.214], [-11.456, -1.804, 9.214], [-0.312, 1.623, 9.214], [-2.916, 2.886, 9.214], [-5.52, 4.149, 9.214], [-6.873, -1.082, 9.214], [-0.937, 4.87, 9.214], [-2.291, -0.361, 9.214], [-9.165, -1.443, 7.0], [-11.768, -0.18, 7.0], [-4.582, -0.722, 7.0], [-7.186, 0.541, 7.0], [-9.789, 1.804, 7.0], [-12.393, 3.066, 7.0], [0.0, 0.0, 7.0], [-2.604, 1.263, 7.0], [-5.207, 2.525, 7.0], [-7.811, 3.788, 7.0], [-0.625, 3.247, 7.0], [-3.228, 4.51, 7.0]]}, "structure_after_dft": {"cell_A": [[-1.25, 6.494, 0.0], [-13.747, -2.165, 0.0], [0.0, 0.0, 27.242]], "symbols": ["B", "N", "B", "N", "B", "N", "B", "N", "B", "N", "B", "N", "B", "N", "B", "N", "B", "N", "B", "N", "B", "N", "B", "N", "B", "N", "B", "N", "B", "N", "B", "N", "B", "N", "Ta", "Ta", "Ta", "Ta", "Ta", "Ta", "Ta", "Ta", "Ta", "Ta", "Ta", "Ta", "Ta", "Ta", "Ta", "Ta", "Ta", "Ta", "Ta", "Ta", "Ta", "Ta", "Ta", "Ta", "Ta", "Ta", "Ta", "Ta", "Ta", "Ta", "Ta", "Ta", "Ta", "Ta", "Ta", "Ta", "Ta", "Ta", "Ta", "Ta", "Ta", "Ta", "Ta", "Ta", "Ta", "Ta", "Ta", "Ta", "Ta", "Ta", "Ta", "Ta", "Ta", "Ta", "Ta", "Ta", "Ta", "Ta", "Ta", "Ta"], "positions_A": [[-18.539, 3.152, 20.023], [-18.539, 4.595, 20.029], [-19.789, 5.316, 20.028], [-19.789, 6.76, 20.018], [-16.038, 3.151, 20.042], [-16.038, 4.595, 20.055], [-17.288, 5.316, 20.04], [-17.289, 6.758, 20.049], [-18.538, 7.48, 20.017], [-18.538, 8.923, 20.014], [-13.541, 3.152, 20.049], [-13.54, 4.596, 20.055], [-14.789, 5.318, 20.056], [-14.79, 6.761, 20.062], [-16.04, 7.481, 20.06], [-16.039, 8.923, 20.071], [-11.04, 3.152, 20.016], [-11.039, 4.596, 20.022], [-12.291, 5.316, 20.026], [-12.291, 6.759, 20.023], [-13.541, 7.482, 20.031], [-13.54, 8.926, 20.028], [-8.54, 3.151, 20.053], [-8.54, 4.594, 20.064], [-9.789, 5.316, 20.044], [-9.79, 6.759, 20.058], [-11.04, 7.479, 20.029], [-11.04, 8.922, 20.029], [-6.043, 3.153, 20.043], [-6.042, 4.596, 20.048], [-7.292, 5.317, 20.055], [-7.292, 6.76, 20.058], [-8.541, 7.482, 20.063], [-8.541, 8.925, 20.074], [-9.167, -1.446, 16.267], [-11.766, -0.177, 16.269], [-4.582, -0.722, 16.267], [-7.186, 0.539, 16.266], [-9.788, 1.807, 16.268], [-12.394, 3.062, 16.269], [-0.0, 0.001, 16.267], [-2.605, 1.263, 16.265], [-5.206, 2.525, 16.27], [-7.81, 3.79, 16.267], [-0.625, 3.245, 16.265], [-3.23, 4.509, 16.27], [-10.102, 3.427, 14.037], [-11.456, -1.804, 14.037], [-5.52, 4.149, 14.037], [-6.873, -1.082, 14.037], [-9.477, 0.18, 14.037], [-12.081, 1.443, 14.037], [-0.937, 4.87, 14.037], [-2.291, -0.361, 14.037], [-4.895, 0.902, 14.037], [-7.498, 2.165, 14.037], [-0.312, 1.623, 14.037], [-2.916, 2.886, 14.037], [-9.789, 1.804, 11.705], [-12.393, 3.066, 11.705], [-5.207, 2.525, 11.705], [-7.811, 3.788, 11.705], [-9.165, -1.443, 11.705], [-11.768, -0.18, 11.705], [-0.625, 3.247, 11.705], [-3.228, 4.51, 11.705], [-4.582, -0.722, 11.705], [-7.186, 0.541, 11.705], [0.0, 0.0, 11.705], [-2.604, 1.263, 11.705], [-9.477, 0.18, 9.377], [-12.081, 1.443, 9.377], [-4.895, 0.902, 9.377], [-7.498, 2.165, 9.377], [-10.102, 3.427, 9.377], [-11.456, -1.804, 9.377], [-0.312, 1.623, 9.377], [-2.916, 2.886, 9.377], [-5.52, 4.149, 9.377], [-6.873, -1.082, 9.377], [-0.937, 4.87, 9.377], [-2.291, -0.361, 9.377], [-9.165, -1.443, 7.141], [-11.768, -0.18, 7.141], [-4.582, -0.722, 7.141], [-7.186, 0.541, 7.141], [-9.789, 1.804, 7.141], [-12.393, 3.066, 7.141], [0.0, 0.0, 7.141], [-2.604, 1.263, 7.141], [-5.207, 2.525, 7.141], [-7.811, 3.788, 7.141], [-0.625, 3.247, 7.141], [-3.228, 4.51, 7.141]]}}], "notes_on_the_results": {"notes": ["in the first cell, a second start, pressed to 2.2 Å from the contact, found no lower minimum close to it", "in the second cell, a second start, pressed to 2.2 Å from the contact, found no lower minimum close to it"]}, "run_times": ["starting structure from the learned potential PET-MAD, 2 runs (82 to 94 atoms): 41 to 42 s each on 16 vCPUs (AMD EPYC).", "r²SCAN+rVV10 relaxation in our DFT code, 6 runs (82 to 94 atoms): 398 to 2,191 s each on 16 vCPUs (AMD EPYC, Intel Xeon).", "r²SCAN+rVV10 single point in our DFT code, 2 runs (82 to 94 atoms): 98 to 101 s each on 60 vCPUs (AMD EPYC).", "r²SCAN+rVV10 single points on the whole and its two parts in our DFT code, 2 runs (82 to 94 atoms): 205 to 258 s each on 16 vCPUs (AMD EPYC, Intel Xeon)."]}